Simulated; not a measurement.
{"formula": "NpAl3", "space_group": "Pm-3m", "property": "magnetic ground state among collinear orders", "method": {"name": "r²SCAN", "program": "dft", "known_error": "On compounds of Ce, Yb and the actinides in our tests, it told rightly whether a magnet has a net moment or is an antiferromagnet in 29 of 41, and gave moments to 30 of 43 that have no magnetic order."}, "notes": ["The moments are spins alone, and a site's is that within a sphere whose radius is about 0.4 of its atom's shortest bond.", "The values with spin–orbit coupling rest on a further run, with no atom moved and the spins started along c. All the others leave it out.", "A real form can lie above another if it is made at high pressure or temperature. DFT can also misrank two forms, as r²SCAN puts rutile above anatase, and hcp Co above bcc.", "A partly filled 5f shell has several states in r²SCAN, and a calculation can end in one that is up to 0.1 eV per atom above the lowest, with another gap and another ranking of the magnetic orders. In our tests, r²SCAN's volumes for metals with moments on uranium, plutonium or americium ran from 6% too small to 15% too large.", "The moments on neptunium are the spins alone, without the orbital moment, which opposes the spin and is usually as large or larger. The real moments on neptunium, and their order, may be quite different, and in many such metals they vanish.", "The fillings of the 5f orbitals in these states weren't compared, so some of the difference between them may not be a coupling of the spins.", "DFT can miss strong correlation in the 5f bands of neptunium, so the real states at the Fermi level may be quite different.", "r²SCAN can give a metal moments that are too large, or that the real one lacks, and can choose the wrong order."], "caution": "Some of these results are doubtful; see the notes after them.", "values": {"magnetic_order": "antiferromagnetic", "kind_of_order_is_decided_in_this_method": true, "net_moment_μB_per_formula_unit": 0.0, "site_moments_μB": {"Np": [3.54, -3.54]}, "with_spin_orbit": {"sizes_of_spin_moments_μB": {"Np": 3.34}}, "without_it_on_the_same_k_points": {"sizes_of_spin_moments_μB": {"Np": 3.54}}, "list_of_orders_from_another_structure_or_filling": [{"order": "the ground state's order (spins opposed in 2/3 of the Np–Np pairs at 4.25 Å)", "energy_meV_per_magnetic_atom": -284}, {"order": "spins opposed in all of the Np–Np pairs at 4.25 Å", "energy_meV_per_magnetic_atom": -135}, {"order": "spins opposed in 1/3 of the Np–Np pairs at 4.25 Å", "energy_meV_per_magnetic_atom": -69}, {"order": "parallel spins", "energy_meV_per_magnetic_atom": 0}]}, "structure": {"cell": {"a": 4.267}, "sites": [["Np", "1a", 0, 0, 0], ["Al", "3c", 0, 0.5, 0.5]], "relaxed_in": "r²SCAN", "starting_structure": "a calculated one from the Materials Project"}, "measured": ["The measured magnetic order is antiferromagnetic, in a type II pattern, by neutron diffraction, on a polycrystal, at low temperature (Oddou et al., Journal of Magnetism and Magnetic Materials, 1994).", "The measured ordered moment of its Np atoms is about 1.3 μB, at a low temperature, by neutron diffraction and Mössbauer spectroscopy, on a polycrystal (Oddou et al., Journal of Magnetism and Magnetic Materials, 1994). In Np the orbital moment opposes the spin and is often the larger, so the measured moment can't be compared with a calculated spin, and any nearness of the two is chance.", "A real order can be non-collinear, or repeat over a longer distance than any of the few arrangements that are calculated.", "An ordered moment that is measured by neutrons includes the orbital part, and in an antiferromagnet is lowered by zero-point fluctuations of the spins, while a calculated one is the spin within a sphere."], "ground_state": {"method": "r²SCAN", "program": "dft", "energy_above_hull_meV_per_atom": 30}, "notes_on_the_results": {"notes": ["By their coarse meshes of k-points, the list's energies can be several meV off.", "The runs in the list of orders had another structure, spin state or filling of the orbitals than the ground state, so their energies don't measure the coupling of its spins.", "The crystal lies 30 meV per atom above another structure of this formula, one from the Materials Project in space group P6_3/mmc.", "Spins are opposed in 2/3 of the Np–Np pairs at 4.27 Å and in 2/3 at 6.03 Å. The spins form alternating (110) layers, 3.0 Å apart.", "This is the lowest state found from four collinear starts. The list's distances and energies, per Np, are from rougher runs with fewer k-points, on the structure to which parallel spins first relaxed. With the two compared states relaxed and with the full k-points, this state lies 125 meV per Np below parallel spins.", "Parallel spins gain 164 meV per Np by a distortion that changes the crystal's symmetry, to which an opposed order led, and the comparison allows for that. Much of that gain may come from another filling of the f orbitals, and not from the atoms' moves.", "In its magnetic order, a distortion strains the crystal by up to 0.6%, which is averaged out in the structure that is given."]}}